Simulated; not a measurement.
{"formula": "Ba3Lu4O9", "space_group": "R32", "property": "elastic stiffness", "method": {"name": "r²SCAN, from the stresses under strains of about 1% with the atoms relaxed, at 0 K", "program": "dft", "known_error": "In our tests of r²SCAN on semiconductors and insulators without moments, the bulk modulus was typically 6% from the measured one (167 crystals), and the shear modulus 4%, mostly too high (57)."}, "notes": ["The constants are the independent ones, in Voigt's notation, with x along a and y in the plane of a and b.", "The first three moduli are a polycrystal's, as Hill's means of Reuss's and Voigt's bounds, and they give the sound speeds and the Debye temperature. The hydrostatic bulk modulus is a single crystal's, in the limit of zero pressure. The minimum conductivity is Cahill's estimate of what vibrations alone would carry in the same solid fully disordered, at high temperature, and isn't the crystal's.", "An elastically stable crystal can still have unstable vibrations.", "The remaining notes are on the crystal's structure and ground state.", "The gap in r²SCAN is typically 20 to 30% too narrow, by our tests."], "values": {"bulk_modulus_GPa": 118, "shear_modulus_GPa": 58.3, "young_modulus_GPa": 150, "poisson_ratio": 0.29, "elastically_stable": true, "elastic_constants_GPa": {"C11": 210, "C12": 85.3, "C13": 58.3, "C33": 235, "C44": 44.9, "C14": -6.5}, "density_g_per_cm3": 8.06, "hydrostatic_bulk_modulus_GPa": 118, "bulk_modulus_bounds_GPa": [118, 118], "shear_modulus_bounds_GPa": [56.1, 60.6], "universal_anisotropy_index": 0.4, "bulk_over_shear_modulus": 2.02, "young_moduli_along_x_y_z_GPa": [168, 168, 212], "linear_compressibilities_along_x_y_z_per_TPa": [2.83, 2.83, 2.85], "longitudinal_sound_speed_km_per_s": 4.92, "transverse_sound_speed_km_per_s": 2.69, "mean_sound_speed_km_per_s": 3.0, "debye_temperature_K": 353, "minimum_lattice_thermal_conductivity_W_per_m_K": 0.9}, "structure": {"cell": {"a": 6, "c": 24.89}, "sites": [["Ba", "3a", 0, 0, 0], ["Ba", "6c", 0, 0, 0.4183], ["Lu", "6c", 0, 0, 0.157], ["Lu", "6c", 0, 0, 0.2819], ["O", "9d", 0.5498, 0, 0], ["O", "18f", 0.0122, 0.4611, 0.4436]], "relaxed_in": "r²SCAN", "starting_structure": "a calculated one from the Open Quantum Materials Database"}, "ground_state": {"method": "r²SCAN", "program": "dft", "energy_above_hull_meV_per_atom": 8, "magnetic_order": "none"}, "notes_on_the_results": {"notes": ["The remaining notes are on the crystal's structure and ground state.", "The crystal lies 8 meV per atom above another structure of this formula, one from the Materials Project in space group R3."]}, "run_times": {"this_property": ["r²SCAN relaxation in a fixed cell for the elastic constants, 5 runs (16 atoms, 108 k-points): from 22 s (5 steps) to 2.3 min (8 steps) on 16 vCPUs, summing to 6.5 min."]}}